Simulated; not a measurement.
{"formula": "CuGaSiSe4", "space_group": "I-4", "property": "large polarons", "method": {"name": "r²SCAN, by Fröhlich's model and Feynman's solution of it, from the band masses, the Born charges and the vibrations at Γ", "program": "dft", "known_error": "In our tests on six simple semiconductors and halides, the electrons' coupling lay within 20% of the value that follows from measurements in five (listed by Devreese, arXiv:cond-mat/0004497) and was half of it in CuCl (whose measured phonon we took from memory), and holes, edges of d or f bands and compounds of Pb, Bi or Po weren't tested."}, "notes": ["Spin–orbit coupling is left out. Where an edge is made of the levels of Se, other than s levels, it can change that carrier's mass severalfold, and the other values change with the mass.", "Masses are in electron masses, at the polar phonons' energy from each band edge, and α is the Fröhlich coupling. The model leaves out short-range forces, which can trap a carrier whatever its α.", "Here k is in the reciprocal vectors of the cell that is given.", "The remaining notes are on the crystal's structure and ground state.", "r²SCAN puts Cu's and Ag's filled d levels too high, so such a compound's gap is typically 0.6 to 1.1 eV too narrow, and can close."], "values": {"electron_frohlich_coupling": 0.327, "electron_polaron_binding_meV": 10, "electron_polaron_mass_m_e": 0.24, "hole_frohlich_coupling": null, "hole_polaron_binding_meV": null, "hole_polaron_mass_m_e": null, "mean_longitudinal_polar_phonon_meV": 31}, "structure": {"cell": {"a": 5.63, "c": 10.279}, "sites": [["Cu", "2a", 0, 0, 0], ["Ga", "2b", 0, 0, 0.5], ["Si", "2c", 0, 0.5, 0.25], ["Se", "8g", 0.2454, 0.2527, 0.1344]], "relaxed_in": "r²SCAN", "starting_structure": "a calculated one, made by putting other elements into a structure from the Materials Project or the Crystallography Open Database and relaxing it with the learned potential PET-OMat"}, "ground_state": {"method": "r²SCAN", "program": "dft", "energy_above_hull_meV_per_atom": 8, "magnetic_order": "none"}, "notes_on_the_results": {"notes": ["ε∞ is 7.46 and ε₀ is 9.75, and 1/ε∞ − 1/ε₀, as a mean over directions, is 0.0314. The longitudinal polar modes that screen most lie between 14 and 53 meV. One mean stands for them only roughly.", "Electrons, at Γ: the conductivity mass is 0.22, and α uses ⟨√m⟩² = 0.23. Summed over the polar modes, α is 0.33, and with a mean phonon of 32 meV the length √(ħ/2mω) is 22.8 Å. The polaron is bound by 10.4 meV, and its mass is 0.24.", "Holes, at Γ: the conductivity mass is 0.75, and α uses ⟨√m⟩² = 0.75, over 2 bands. Summed over the polar modes, α is 0.59, and with a mean phonon of 32 meV the length √(ħ/2mω) is 12.7 Å. The polaron is bound by 18.6 meV, and its mass is 0.84. By direction and band, the masses run from about 0.20 to 2.7 or more, so one mass stands for them only roughly. None of these numbers for the holes counts as a value, since in r²SCAN another valley at a point near k = (0.44, 0.49, 0), or a flat stretch of the band, lies within 0.05 eV of their edge, and the model leaves that out."]}, "run_times": {"this_property": ["r²SCAN DFPT Γ-point phonons, permittivity and Born charges with their ground state (7 atoms, 5×5×5 k-mesh, further k-points of its own for the field's response): 33 s on 16 vCPUs (AMD EPYC).", "r²SCAN single point with band energies, 4 runs (7 atoms, 4×4×4 k-mesh): from 6 s (bands at 10 k-points) to 14 s (bands at 49 k-points) on 4 vCPUs (AMD EPYC), summing to 35 s.", "Together these used 11 vCPU-minutes."]}}